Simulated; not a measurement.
{"formula": "Pd8Ag2Bi", "space_group": "C2/m", "property": "relaxed structure and formation energy", "method": {"name": "r²SCAN", "program": "dft", "known_error": "On alloys and other crystals with few anions or none in our tests, it missed measured formation enthalpies by 0.05 eV per atom and volumes by 1.5% on average. Its competing phases and elements may have used any of our builds. Put on one zero, their energies agreed within 0.13 meV per atom in nine of ten, but about one magnetic run in fifty ended in another state."}, "notes": ["A learned potential took the relaxation's first steps, and DFT finished it. No distortion of lower symmetry was looked for, except any that an order of spins or orbitals brings, so the crystal may be unstable against one.", "The values with spin–orbit coupling rest on a further run, with no atom moved. All the others leave it out. In our tests on four compounds of Pb, formation energies lay 0.12 eV per atom below measured enthalpies on average without the coupling, and 0.03 below with it.", "The hull is built from a list of measured and predicted phases of these elements, in the same method. Most of those were relaxed by a learned potential and then loosely by DFT, which in a few left the potential's cell as it was.", "In our tests the cohesive energies of 22 transition metals missed by 0.4 eV per atom on average, and a compound carries its elements' errors in proportion.", "Without spin–orbit coupling, which lowers free atoms of Tl, Pb, Bi and Po, the cohesive energy is too high.", "The states at the Fermi level are averaged over about 0.1 eV.", "A label such as Pd1 counts that element's sites, in the structure's order.", "The formation energy is relative to fcc Pd (ferromagnetic in r²SCAN, unlike the real metal; the moments lower that metal by about 10 meV per Pd atom), fcc Ag and rhombohedral Bi.", "Our list of phases has no other structure of this formula, so none was compared."], "values": {"formation_energy_eV_per_atom": -0.133, "energy_above_hull_meV_per_atom": 3, "cohesive_energy_eV_per_atom": 3.84, "band_gap_eV": 0.0, "states_at_fermi_level_per_eV_per_atom": 0.44, "unenhanced_sommerfeld_coefficient_mJ_per_K2_per_mol_of_atoms": 1.04, "density_g_per_cm3": 11.98, "volume_Å3_per_atom": 16.07, "magnetic_order": "none", "formation_energy_with_spin_orbit_eV_per_atom": -0.112, "band_gap_with_spin_orbit_eV": 0.0, "states_at_fermi_level_with_spin_orbit_per_eV_per_atom": 0.46, "dimensions_of_bonding": 3, "is_polar": false, "nearest_neighbours_Å": {"Pd–Pd": 2.75, "Pd–Ag": 2.79, "Pd–Bi": 2.81}, "neighbours": {"Pd1": "8 Pd at 2.78 to 2.86 Å, 1 Bi at 2.83 Å and 3 Ag (1 at 2.83 and 2 at 2.86 Å) [cuboctahedron]", "Pd2": "8 Pd at 2.76 to 2.88 Å, 3 Ag (1 at 2.80 and 2 at 2.82 Å) and 1 Bi at 2.81 Å [cuboctahedron]", "Pd3": "7 Pd at 2.76 to 2.86 Å, 3 Ag (1 at 2.80 and 2 at 2.84 Å) and 2 Bi at 2.89 Å [cuboctahedron]", "Pd4": "9 Pd at 2.75 to 2.88 Å, 1 Ag at 2.79 Å and 2 Bi at 2.85 Å [cuboctahedron]", "Ag": "10 Pd at 2.79 to 2.86 Å and 2 Ag at 2.85 Å [cuboctahedron]", "Bi": "12 Pd at 2.81 to 2.89 Å [cuboctahedron]"}, "lowest_mixture_of_other_formulas": [{"formula": "Pd13Bi2", "space_group": "P-1", "share_of_atoms": 0.455, "formation_energy_eV_per_atom": -0.161, "structure_is_from": "our own calculations"}, {"formula": "PdAg", "space_group": "R-3m", "share_of_atoms": 0.364, "formation_energy_eV_per_atom": -0.076, "structure_is_from": "the Materials Project"}, {"formula": "Pd5Bi", "space_group": "C2/m", "share_of_atoms": 0.182, "formation_energy_eV_per_atom": -0.195, "structure_is_from": "Alexandria"}], "energy_above_that_mixture_meV_per_atom": 3}, "structure": {"cell": {"a": 14.377, "b": 4.081, "c": 6.214, "beta": 104.06}, "sites": [["Pd", "4i", 0.0908, 0, 0.4582], ["Pd", "4i", 0.1824, 0, 0.9097], ["Pd", "4i", 0.3607, 0, 0.8166], ["Pd", "4i", 0.4551, 0, 0.2777], ["Ag", "4i", 0.2734, 0, 0.3621], ["Bi", "2a", 0, 0, 0]], "relaxed_in": "r²SCAN", "before_relaxation": {"source": "a calculated one from the Alexandria database", "space_group": "C2/m", "cell": {"a": 14.536, "b": 4.112, "c": 6.289, "beta": 104.14}, "sites": [["Pd", "4i", 0.0905, 0, 0.4578], ["Pd", "4i", 0.1824, 0, 0.9097], ["Pd", "4i", 0.3611, 0, 0.8167], ["Pd", "4i", 0.4549, 0, 0.2777], ["Ag", "4i", 0.2733, 0, 0.3621], ["Bi", "2a", 0, 0, 0]]}}, "notes_on_the_results": {"notes": ["The relaxed crystal is itself among the listed phases, one from Alexandria.", "No lower state came from starting with parallel spins."]}, "run_times": {"relaxation_and_ground_state": ["The learned potential PET-MAD, first guess at the structure, which DFT may not use (11 atoms): 10 s on 4 vCPUs (AMD EPYC).", "r²SCAN single point, 2 runs (11 atoms): 14 s (72 k-points, spin-polarised) and 15 s (200 k-points, light settings) on 4 vCPUs (Intel Xeon).", "r²SCAN single point, 3 runs (11 atoms): from 8 s (200 k-points, spin-polarised, light settings) to 14 s (540 k-points) on 16 vCPUs (AMD EPYC), summing to 33 s.", "r²SCAN relaxation (11 atoms, 225 k-points, 5 steps): 14 s on 16 vCPUs (AMD EPYC).", "r²SCAN single point with band energies (11 atoms, 280 k-points, bands at 348 k-points): 21 s on 16 vCPUs (AMD EPYC).", "r²SCAN single point with density of states (11 atoms, 135 k-points, 1,080-point k-mesh for the density of states): 12 s on 16 vCPUs (AMD EPYC).", "r²SCAN+SOC single point with density of states (11 atoms, 135 k-points, 1,080-point k-mesh for the density of states): 59 s on 16 vCPUs (AMD EPYC).", "Together these used 40 vCPU-minutes."]}}